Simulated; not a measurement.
{"material": "amorphous Al₆₇B₃₃ oxynitride with 38% N", "nominal_atomic_percent": {"Al": 29.64, "B": 14.6, "N": 21.19, "O": 34.57}, "how_its_cells_were_made": "The learned potential PET-MAD-S 1.6 cooled 6 melts of about 100 atoms (starting temperature 3400 to 3900 K) at 93 to 110 K/ps, with its pressure corrected to DFT's, to 45% of their starting temperature, and then to 300 K in a few ps. VASP, in r²SCAN+rVV10 without spin, then relaxed each glass's atoms and volume at 0 K. Springs kept the hot anions from pairing. So fast a quench leaves more disorder than a real glass has, and the composition may really crystallise or unmix.", "caution": "Some of these results are doubtful; see the notes after them.", "cell": "Number 1 of 6. One cell's values scatter about the glass's.", "atoms_in_the_cell": {"Al": 31, "B": 15, "N": 22, "O": 36}, "structure": {"method": "A learned potential's quench, last relaxed in r²SCAN+rVV10 by our DFT code.", "cubic_cell_side_angstrom": 10.404, "positions_angstrom": {"Al": [[5.67, 9.69, 6.96], [0.44, 2.21, 4.43], [9.53, 1.93, 6.75], [9.21, 10.37, 2.8], [0.24, 9.62, 5.26], [8.31, 9.12, 7.24], [5.08, 6.4, 5.6], [8.59, 5.2, 0.3], [2.62, 2.41, 6.23], [2.01, 5.41, 6.15], [7.57, 2.84, 0.66], [6.65, 4.62, 3.14], [4.01, 5.67, 8.75], [2.68, 3.99, 0.71], [2.67, 8.46, 5.93], [5.59, 5.4, 0.66], [3.37, 1.13, 1.6], [5.62, 0.78, 9.73], [3.56, 3.19, 3.83], [1.08, 4.27, 8.42], [5.76, 3.37, 5.36], [6.27, 9.93, 2.08], [9.04, 6.08, 8.15], [2.23, 1.66, 9.32], [6.28, 7.1, 8.68], [9.22, 4.85, 5.3], [8.53, 10.27, 10.1], [6.82, 4.76, 7.59], [0.46, 8.77, 8.43], [1.68, 9.17, 2.99], [9.31, 3.43, 2.67]], "B": [[3.23, 0.06, 7.35], [5.86, 1.88, 2.66], [4.64, 7.93, 0.62], [1.88, 6.63, 1.78], [2.77, 6.33, 4.1], [0.02, 7.26, 6.4], [1.59, 4.6, 2.97], [0.65, 0.34, 0.88], [0.1, 7.12, 0.24], [4.74, 2.87, 10.1], [9.96, 1.83, 9.5], [6.83, 1.74, 7.34], [2.27, 8.53, 0.06], [5.42, 7.22, 2.92], [7.51, 9.72, 4.69]], "N": [[3.93, 1.59, 10.15], [0.65, 1.18, 10.15], [2.54, 4.92, 4.03], [7.51, 5.78, 9.17], [8.37, 4.55, 3.72], [4.98, 0.77, 2.33], [0.9, 8.45, 6.63], [6.74, 8.65, 7.95], [2.59, 1.19, 7.58], [1.8, 0.07, 1.69], [0.29, 6.03, 5.81], [5.5, 3.01, 3.49], [4.94, 6.9, 10.1], [3.87, 9.35, 7.0], [7.03, 4.55, 1.22], [7.6, 9.73, 3.27], [1.79, 5.25, 1.68], [1.44, 7.56, 0.76], [6.54, 3.05, 6.98], [3.21, 6.76, 5.41], [4.33, 4.28, 10.18], [5.32, 5.97, 7.45]], "O": [[5.93, 5.07, 4.9], [9.19, 7.52, 7.07], [0.2, 0.9, 5.75], [2.18, 9.49, 4.62], [5.45, 8.21, 1.83], [8.29, 5.19, 6.75], [2.38, 5.68, 8.08], [6.1, 2.5, 10.0], [2.32, 7.24, 3.03], [10.4, 9.27, 3.53], [1.89, 9.17, 9.35], [1.95, 3.39, 9.65], [2.21, 2.1, 4.52], [6.79, 10.11, 0.23], [7.15, 1.84, 2.06], [10.2, 7.43, 9.34], [10.21, 2.44, 8.3], [9.26, 3.56, 0.91], [9.71, 10.11, 1.08], [8.59, 1.63, 9.9], [9.36, 9.75, 8.6], [6.38, 9.99, 5.41], [8.02, 1.09, 7.12], [3.58, 8.76, 0.55], [5.83, 0.84, 7.95], [9.81, 3.18, 5.58], [4.06, 3.18, 5.67], [9.7, 1.65, 3.17], [5.27, 5.95, 2.42], [10.05, 4.96, 9.01], [0.6, 3.72, 3.22], [5.48, 7.56, 4.2], [8.7, 9.47, 5.51], [9.61, 6.47, 0.99], [3.03, 2.85, 2.05], [1.68, 3.76, 6.79]]}}, "density": {"method": "The volume that VASP's r²SCAN+rVV10 gave after the learned potential's quench.", "known_error": "It was 4% from the measured density (root mean square) in 45 oxide glasses and dense films.", "g_per_cm3": 2.78}, "thermal_conductivity": {"method": "Calculated by the harmonic theory of Allen and Feldman, in r²SCAN+rVV10 without spin, by our plane-wave PAW DFT code. That relaxed the cell's atoms again at its volume, to 0.003 eV/Å, and found its force constants by perturbation theory, at 500 eV and Γ. They were interpolated to 4×4×4 wavevectors, with the long-ranged forces of the Born charges. A mode's diffusivity sums its couplings to the others by the heat flux, and we gave that sum's delta function a Gaussian's standard deviation of 1.7 meV, which is four spacings of the lower half of the modes. The modes have Bose–Einstein statistics, and the structure is frozen at every temperature. Anharmonicity, the long free paths of sound waves, any electrons' heat and a film's interfaces are left out.", "known_error": "It usually reads low, and it failed its check on films. For about 55 bulk oxide glasses at room temperature, it gave a median 0.8 of the measured value, and 0.65 to 1.1 for eight in ten. About a quarter of those were measured as diffusivities, which we multiplied by our own heat capacities. For 19 oxide and nitride films the median was 0.8 too, but that range was 0.5 to 1.6, and it predicted the changes between one laboratory's films no better than assuming none. In–Zn and In–Ga–Zn oxides read 0.45 to 0.75, and no oxide of Hf or Zr could be checked. Other temperatures are nearly unchecked, and the cold values can be much lower still, as Si₃N₄'s was at 100 K.", "cautions": ["Some of these results are doubtful; see the notes after them."], "at_300_k_w_per_m_k": 1.15, "along_x_y_and_z_at_300_k_w_per_m_k": [1.19, 0.973, 1.28], "by_temperature_w_per_m_k": {"100 K": 0.466, "150 K": 0.716, "200 K": 0.904, "250 K": 1.04, "300 K": 1.15, "400 K": 1.28, "500 K": 1.36, "600 K": 1.41}, "notes_on_the_results": {"cautions": ["In this cell, some interpolated modes away from Γ are imaginary, and are left out.", "In this cell, halving or doubling the Gaussian changes the value at 100 K by 13%."]}}, "dielectric_response": {"method": "Perturbation theory in r²SCAN+rVV10 by our DFT code, on a shifted 2×2×2 mesh, with the ions' part from the harmonic modes at Γ. One soft mode can dominate that part in a cell.", "known_error": "These weren't themselves checked against measurements. In 356 oxide cells both constants were a median 2% above those of a method in VASP, whose static constant erred by about 25% against measured oxides. That one was 1.6 to 1.8 times too high for five of nine films with much La or Zr, and only 0.4 to 0.6 of the four highest measured constants, those of Nb₂O₅, SrTa₂O₆, LaLuO₃ and a bismuth borate.", "electronic_dielectric_constant": 3.17, "static_dielectric_constant": 8.34, "mean_born_charges_e": {"Al": 2.71, "B": 2.05, "N": -2.15, "O": -1.88}}, "notes_on_the_results": {"caution": ["In this cell, as last relaxed in r²SCAN+rVV10 by our DFT code, boron has only two neighbours within 2 Å at 1 of 15 sites. The learned potential's fast quench often leaves such atoms, which a real glass needn't have. In r²SCAN+rVV10, cells with them typically have a harmonic mode at 1,800 to 2,100 cm⁻¹, which cells without them lack."]}, "run_times": ["r²SCAN+rVV10 relaxation, perturbation theory with a field and Allen–Feldman sums in our DFT code (104 atoms): 256 s on 16 vCPUs (AMD EPYC)."]}